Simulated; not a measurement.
{"material": "amorphous Sb₅₈Se₂₇S₁₅", "family": "infrared chalcogenide glasses", "design": {"base": "Sb", "second": "S", "second_percent": 15, "third": "Se", "third_percent": 27, "fourth": null, "fourth_percent": 0}, "nominal_atomic_percent": {"S": 15.0, "Sb": 58.0, "Se": 27.0}, "method": "One cell of this glass, which learned potentials quenched from the melt and DFT then relaxed. One cell's values scatter about the glass's. The melts were cooled under a load, which was chosen to bring six trial glasses near their measured densities. So fast a quench leaves more disorder than a real glass has, and the composition may really crystallise or unmix. The cells were relaxed in r²SCAN+rVV10 at one k-point, without spin, first by VASP and then more tightly by our DFT code, which moved this cell's atoms by up to 0.47 Å. The density, the neighbours, the spectrum and HSE06's levels are our DFT code's, of the cells as it left them. The moduli, the formation energy and any dielectric constant are VASP's, of the cells as VASP had left them. A cell counts as relaxed if no force is over 0.15 eV/Å. A learned potential proposes how the ions follow a strain or a field, and directions in which it slides are pinned. That can leave one cell's modulus a fifth too high. The moduli are Voigt's averages, an upper bound. Neighbours are counted within 0.4 Å of the sum of their covalent radii but not across four-membered rings, and their means are over the atoms. The mean bond length averages each kind of bond's median. The formation energy is from the elements' crystals and molecules, whose runs had their own cutoff and k-meshes, with no correction. The electrons' responses are plain r²SCAN's. The spectrum is our DFT code's, of independent electrons on a 2×2×2 mesh, with the empty bands raised by HSE06's shift. Tauc's line is fitted where α is 100,000 to 400,000 per cm. The index is at 1550 nm, from that spectrum alone. The index leaves out the defects' absorption, below the Tauc gap or under 0.25 eV in r²SCAN. A nearly gapless cell's index can be a fifth from the others'. In plain r²SCAN this cell's gap is 0.86 eV at Γ, but 0.66 eV on the spectrum's mesh, so a gap at Γ overstates its band gap.", "check_against_measurements": {"summary": "Against measurements on chalcogenide films and glasses, this method's mean error, and its root-mean-square error in a change, were: density 3% low and 4% (32 cases, and 1 with no value); Young's modulus 14% low and 20% (32 cases); index 7% high and 11% (18 cases); dielectric constant κ 4% high and 24% (8 cases, and 2 with no value); Tauc gap 22% low and 29% (27 cases). Over amorphous materials of all sorts, they were 1% high and 2% for 50 bond lengths, and 1% high and 13% for 53 coordination numbers. Between like materials the Tauc gap did no better than predicting no change. There were too few cases to judge dielectric constant κ. No formation energy or thermal conductivity was compared. The check didn't have our DFT code's relaxation, spectra and levels, so the errors with those are untested.", "properties": {"density": {"bar": "met", "least_change_taken_as_resolved": "10%"}, "Young's modulus": {"bar": "missed, with an error in a change of 20%, against a bar of 13% and 44% for predicting no change", "least_change_taken_as_resolved": "22%"}, "refractive index": {"bar": "missed, with an error in a change of 11%, against a bar of 3.5% and 22% for predicting no change", "least_change_taken_as_resolved": "13%"}, "mean bond length": {"bar": "missed, with an error in a change of 2.7% among films, against a bar of 2% and 22% for predicting no change", "least_change_taken_as_resolved": "4%"}, "mean coordination number": {"bar": "missed, with an error in a change of 13% (15% among films), against a bar of 10% and 69% for predicting no change", "least_change_taken_as_resolved": "17%"}}, "failed": {"Tauc gap, between like materials": "an error in a change of 29%, against a bar of 9% and 24% for predicting no change"}}, "atoms_in_the_cell": {"S": 15, "Sb": 58, "Se": 27}, "density_g_per_cm3": 5.17, "youngs_modulus_gpa": null, "mean_coordination": 2.62, "mean_bond_length_angstrom": 2.691, "formation_energy_ev_per_atom": -0.076, "refractive_index": 3.97, "tauc_gap_ev": 0.734, "bulk_modulus_gpa": null, "shear_modulus_gpa": null, "hse06_gap_between_levels_at_gamma_ev": 1.114, "failures": ["It gave no response to a field. The electrons didn't reach self-consistency."], "structure_from_the_learned_potential": {"cubic_cell_side_angstrom": 14.294, "positions_angstrom": {"S": [[11.151, 14.239, 2.896], [2.785, 7.926, 11.617], [8.301, 12.064, 1.24], [12.541, 7.999, 5.95], [6.047, 2.24, 12.073], [9.584, 9.433, 7.151], [3.565, 12.504, 4.993], [6.132, 0.177, 3.383], [4.756, 1.449, 6.834], [2.929, 4.412, 10.219], [12.267, 8.208, 9.528], [6.28, 9.294, 10.822], [1.225, 10.445, 3.375], [4.075, 5.186, 13.779], [0.778, 3.875, 12.86]], "Sb": [[3.204, 3.226, 12.477], [5.596, 6.712, 4.112], [5.157, 7.161, 11.951], [3.822, 10.389, 3.702], [8.726, 11.802, 8.003], [1.752, 12.175, 0.039], [3.098, 11.144, 11.502], [1.594, 0.406, 13.003], [6.508, 3.255, 6.193], [5.942, 13.058, 5.498], [8.865, 7.864, 8.912], [0.835, 1.318, 9.36], [9.728, 14.258, 12.547], [12.279, 2.045, 2.133], [8.163, 5.596, 1.007], [12.506, 2.516, 12.047], [14.072, 1.524, 4.416], [10.971, 5.479, 2.67], [13.643, 6.283, 3.732], [8.204, 3.192, 13.088], [14.181, 6.579, 14.24], [11.944, 12.018, 2.048], [4.369, 10.116, 9.132], [7.979, 0.411, 9.111], [4.985, 6.112, 8.517], [10.178, 10.527, 11.836], [9.755, 7.65, 4.153], [7.51, 8.053, 2.31], [9.849, 12.959, 5.449], [12.967, 6.456, 7.861], [13.845, 13.745, 11.199], [8.733, 5.446, 5.719], [12.536, 2.058, 8.333], [0.377, 11.037, 10.57], [11.897, 12.333, 13.382], [5.343, 1.727, 9.541], [5.655, 0.025, 13.381], [3.727, 13.89, 11.219], [3.545, 4.528, 1.876], [14.081, 10.103, 13.213], [12.127, 10.009, 7.654], [3.809, 0.102, 2.688], [0.482, 12.675, 2.583], [10.395, 5.804, 11.601], [0.006, 12.811, 5.975], [11.822, 8.248, 12.524], [2.106, 8.44, 13.977], [8.949, 11.014, 3.406], [2.662, 2.791, 6.869], [12.889, 3.731, 5.886], [13.336, 8.609, 1.899], [9.708, 2.362, 10.683], [5.99, 10.645, 12.945], [11.163, 12.381, 9.441], [10.349, 3.342, 4.604], [8.483, 9.961, 14.204], [0.891, 5.597, 11.058], [1.158, 8.436, 5.796]], "Se": [[3.784, 8.924, 5.883], [8.3, 6.82, 12.887], [0.726, 10.593, 7.358], [1.31, 6.916, 7.921], [3.37, 6.974, 2.8], [12.965, 4.457, 10.062], [13.099, 0.906, 0.02], [5.312, 12.29, 8.428], [2.171, 2.666, 4.301], [9.961, 5.67, 7.98], [10.982, 8.213, 0.79], [0.498, 4.8, 1.783], [8.728, 1.193, 0.327], [4.198, 12.28, 1.049], [4.287, 1.781, 0.708], [6.713, 7.747, 7.395], [11.202, 4.29, 13.594], [6.638, 10.654, 4.653], [6.131, 4.407, 2.885], [11.872, 11.264, 5.132], [6.72, 4.105, 8.78], [7.654, 13.02, 11.599], [8.445, 1.547, 6.723], [12.246, 13.918, 7.299], [1.831, 14.164, 7.484], [5.238, 8.411, 14.222], [4.021, 5.104, 6.278]]}}, "structure_relaxed_by_dft": {"cubic_cell_side_angstrom": 14.593, "positions_angstrom": {"S": [[11.446, 14.549, 2.414], [2.193, 7.924, 11.749], [8.95, 12.275, 1.489], [12.963, 7.642, 5.981], [5.98, 2.239, 12.076], [9.955, 9.171, 7.068], [3.814, 13.006, 4.967], [6.375, 0.482, 3.425], [5.095, 0.797, 6.835], [3.52, 4.538, 10.773], [12.606, 8.222, 9.528], [6.684, 9.93, 10.948], [1.421, 10.799, 3.51], [3.972, 5.439, 14.273], [0.722, 4.482, 12.818]], "Sb": [[3.056, 3.513, 12.987], [5.282, 7.007, 4.408], [6.132, 7.564, 11.755], [3.821, 10.85, 3.726], [9.016, 12.049, 7.843], [1.842, 12.515, 0.325], [3.138, 11.42, 11.984], [1.333, 0.248, 13.278], [6.558, 2.893, 6.187], [6.188, 13.592, 5.372], [9.145, 7.651, 8.773], [0.356, 2.069, 9.586], [9.772, 14.584, 12.243], [12.733, 2.064, 2.476], [8.14, 6.703, 1.9], [11.774, 2.928, 12.41], [13.872, 1.461, 5.055], [11.528, 5.39, 2.893], [13.998, 6.236, 4.104], [7.834, 3.263, 13.445], [14.406, 6.593, 0.231], [12.733, 12.477, 2.292], [4.441, 10.344, 9.635], [8.742, 0.215, 8.696], [5.167, 5.892, 8.337], [10.502, 10.704, 12.248], [9.841, 7.352, 4.136], [6.534, 9.13, 2.139], [10.48, 13.103, 5.468], [13.736, 6.55, 8.02], [13.897, 13.667, 11.56], [8.674, 5.239, 5.716], [12.259, 1.833, 8.728], [0.364, 10.993, 11.168], [11.826, 12.899, 13.538], [5.884, 0.089, 9.195], [5.631, 0.191, 13.463], [3.469, 14.196, 11.507], [3.372, 4.752, 1.97], [14.355, 10.255, 13.873], [12.237, 9.962, 7.849], [4.063, 0.385, 2.614], [0.743, 13.628, 2.718], [10.289, 5.989, 11.587], [0.213, 13.222, 6.348], [12.19, 8.517, 13.138], [1.97, 8.353, 14.179], [9.605, 10.999, 3.524], [2.281, 2.611, 7.453], [12.581, 3.572, 6.428], [13.734, 8.531, 2.327], [9.298, 3.299, 10.986], [6.334, 11.098, 13.207], [11.29, 12.017, 9.661], [10.448, 3.268, 4.563], [8.613, 10.19, 0.216], [1.368, 5.766, 10.841], [1.309, 9.113, 5.93]], "Se": [[3.918, 9.342, 5.961], [8.351, 7.168, 12.948], [0.866, 11.035, 7.701], [1.602, 7.452, 7.994], [3.138, 7.139, 2.948], [12.81, 4.212, 10.381], [0.263, 1.239, 1.33], [5.437, 12.23, 8.268], [1.609, 2.595, 4.947], [10.147, 5.447, 7.844], [11.336, 8.6, 1.074], [0.721, 4.636, 1.679], [8.911, 1.107, 14.428], [4.348, 12.826, 1.106], [4.783, 1.947, 0.672], [6.88, 7.713, 7.445], [11.181, 5.025, 13.849], [7.235, 10.4, 4.377], [6.456, 5.024, 3.008], [12.696, 11.723, 4.93], [6.538, 3.666, 8.673], [7.727, 13.137, 11.505], [8.628, 1.232, 6.284], [12.688, 13.88, 7.724], [1.78, 0.155, 8.275], [5.296, 8.643, 13.921], [4.219, 5.156, 6.04]]}}, "structure_as_vasp_had_left_it": {"cubic_cell_side_angstrom": 14.581, "positions_angstrom": {"S": [[11.5, 0.031, 2.307], [2.37, 7.911, 11.857], [8.937, 12.225, 1.414], [12.939, 7.645, 5.978], [5.93, 2.223, 12.081], [9.933, 9.258, 6.909], [3.896, 12.825, 4.944], [6.538, 0.146, 3.336], [5.004, 0.838, 6.757], [3.543, 4.523, 10.779], [12.506, 8.356, 9.474], [6.61, 9.843, 10.975], [1.422, 10.719, 3.492], [4.052, 5.378, 14.3], [0.771, 4.496, 12.855]], "Sb": [[3.108, 3.48, 12.999], [5.345, 6.997, 4.39], [6.047, 7.55, 11.991], [3.855, 10.7, 3.631], [8.966, 12.129, 7.736], [1.799, 12.523, 0.333], [3.149, 11.403, 12.036], [1.295, 0.296, 13.303], [6.466, 2.872, 6.201], [6.306, 13.281, 5.341], [9.166, 7.809, 8.705], [0.397, 2.085, 9.604], [9.821, 14.549, 12.219], [12.823, 2.112, 2.506], [8.104, 6.294, 1.752], [11.704, 2.918, 12.459], [13.845, 1.5, 5.144], [11.536, 5.372, 2.88], [14.003, 6.229, 4.112], [7.793, 3.244, 13.43], [14.379, 6.565, 0.242], [12.734, 12.502, 2.267], [4.39, 10.328, 9.652], [8.634, 0.269, 8.697], [5.198, 5.948, 8.367], [10.594, 10.685, 12.144], [9.714, 7.31, 3.985], [6.674, 8.802, 1.831], [10.35, 13.22, 5.345], [13.669, 6.611, 8.066], [13.925, 13.645, 11.529], [8.644, 5.25, 5.716], [12.235, 2.035, 8.817], [0.403, 10.964, 11.167], [11.868, 12.856, 13.503], [5.726, 0.163, 9.071], [5.596, 0.166, 13.479], [3.429, 14.188, 11.529], [3.416, 4.676, 2.008], [14.323, 10.247, 13.875], [12.23, 10.03, 7.691], [4.182, 0.234, 2.688], [0.79, 13.572, 2.801], [10.264, 5.974, 11.54], [0.138, 13.195, 6.36], [12.198, 8.476, 13.101], [1.945, 8.365, 14.267], [9.343, 11.028, 3.567], [2.351, 2.599, 7.468], [12.593, 3.687, 6.448], [13.698, 8.534, 2.337], [9.25, 3.285, 10.963], [6.528, 11.266, 13.101], [11.316, 12.172, 9.455], [10.452, 3.28, 4.599], [8.811, 10.148, 0.045], [1.43, 5.803, 10.894], [1.303, 9.053, 5.883]], "Se": [[3.92, 9.264, 5.914], [8.371, 7.241, 12.979], [0.816, 10.986, 7.666], [1.559, 7.474, 8.036], [3.173, 7.077, 2.961], [12.747, 4.279, 10.456], [0.432, 1.275, 1.505], [5.379, 12.214, 8.274], [1.635, 2.549, 4.974], [10.141, 5.563, 7.829], [11.305, 8.496, 1.054], [0.729, 4.644, 1.718], [8.904, 1.087, 14.389], [4.326, 12.74, 1.055], [4.804, 1.872, 0.737], [6.875, 7.779, 7.418], [11.116, 5.052, 13.844], [6.991, 10.714, 4.563], [6.357, 4.841, 3.078], [12.55, 11.762, 4.894], [6.543, 3.704, 8.687], [7.8, 13.082, 11.423], [8.618, 1.341, 6.321], [12.613, 13.965, 7.719], [1.731, 0.149, 8.303], [5.223, 8.762, 14.156], [4.199, 5.225, 6.086]]}}, "notes_on_the_results": {"why_null": "Values of youngs_modulus_gpa, bulk_modulus_gpa and shear_modulus_gpa that aren't known to be sound are left out."}, "run_times": ["melt and quench on a learned NEP in LAMMPS, and an anneal on PET-MAD-S 1.6, 6 runs (100 atoms): 786 to 1,435 s each on 4 vCPUs (AMD EPYC, Intel Xeon).", "r²SCAN+rVV10 relaxation in our DFT code, 6 runs (100 atoms): 71 to 181 s each on 8 vCPUs (AMD EPYC).", "r²SCAN optical spectrum and HSE06 levels in our DFT code, 6 runs (100 atoms): 106 to 223 s each on 16 vCPUs (AMD EPYC)."]}